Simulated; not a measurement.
{"formula": "Ca2Al2O5", "space_group": "Ima2", "property": "relaxed structure and formation energy", "method": {"name": "r²SCAN", "program": "dft", "known_error": "On oxides and halides in our tests, it missed measured formation enthalpies by 0.07 eV per atom and volumes by 1% on average. Its competing phases and elements may have used one too. Put on one zero, their energies agreed within 0.13 meV per atom in nine of ten, but about one magnetic run in fifty ended in another state."}, "notes": ["A learned potential took the relaxation's first steps, and DFT finished it. No distortion of lower symmetry was looked for, except any that an order of spins or orbitals brings, so the crystal may be unstable against one.", "The hull is built from a list of measured and predicted phases of these elements, in the same method. Most of those were relaxed by a learned potential and then loosely by DFT, which in a few left the potential's cell as it was.", "A label such as Al1 counts that element's sites, in the structure's order.", "The measured crystal that matches it was made under high pressure, and may be only metastable at normal pressure.", "The formation energy is relative to fcc Ca, fcc Al and O₂ molecules.", "Our list of phases has no other structure of this formula, so none was compared.", "The gap in r²SCAN is typically 20 to 30% too narrow, by our tests."], "structure": {"cell": {"a": 14.374, "b": 5.404, "c": 5.228}, "sites": [["Ca", "8c", 0.1074, 0.0245, 0], ["Al", "4a", 0, 0, 0.4936], ["Al", "4b", 0.25, 0.5744, 0.0427], ["O", "4b", 0.25, 0.6365, 0.3791], ["O", "8c", 0.0104, 0.7477, 0.2447], ["O", "8c", 0.1412, 0.0562, 0.4792]], "relaxed_in": "r²SCAN", "before_relaxation": {"source": "a measured one from the Crystallography Open Database", "space_group": "Ima2", "cell": {"a": 14.469, "b": 5.4, "c": 5.228}, "sites": [["Ca", "8c", 0.1079, 0.023, 0], ["Al", "4a", 0, 0, 0.4937], ["Al", "4b", 0.25, 0.5733, 0.045], ["O", "4b", 0.25, 0.6385, 0.3837], ["O", "8c", 0.009, 0.744, 0.2347], ["O", "8c", 0.143, 0.0568, 0.4714]]}}, "values": {"formation_energy_eV_per_atom": -3.308, "energy_above_hull_meV_per_atom": 0, "cohesive_energy_eV_per_atom": 6.15, "band_gap_eV": 4.34, "gap_is_direct": true, "least_direct_gap_eV": 4.34, "density_g_per_cm3": 3.5, "volume_Å3_per_atom": 11.28, "magnetic_order": "none", "dimensions_of_bonding": 3, "is_polar": true, "nearest_neighbours_Å": {"Al–O": 1.75, "Ca–O": 2.32}, "neighbours": {"Ca": "8 O at 2.32 to 2.77 Å [1 more O at 3.18 Å]", "Al1": "6 O (2 at 1.88, 2 at 1.89 and 2 at 2.05 Å) [AlO₆ octahedron, angles 87 to 93°]", "Al2": "4 O (2 at 1.75, 1 at 1.78 and 1 at 1.79 Å) [AlO₄ tetrahedron, angles 105 to 127°]", "O1": "2 Al at 1.78 and 1.79 Å (130° apart) and 2 Ca at 2.32 Å", "O2": "2 Al at 1.88 and 1.89 Å (171° apart) and 4 Ca at 2.41 to 2.47 Å", "O3": "2 Al at 1.75 and 2.05 Å (145° apart) and 3 Ca (1 at 2.32, 1 at 2.56 and 1 at 2.77 Å)"}, "shortest_distances_of_other_pairs_Å": {"Ca–Al": 3.0, "Ca–Ca": 3.1, "Al–Al": 3.23}, "lowest_mixture_of_other_formulas": [{"formula": "Ca5Al6O14", "space_group": "Cmc2_1", "share_of_atoms": 0.926, "formation_energy_eV_per_atom": -3.314, "structure_is_from": "the Materials Project"}, {"formula": "CaO", "space_group": "Fm-3m", "share_of_atoms": 0.074, "formation_energy_eV_per_atom": -3.219, "structure_is_from": "the Materials Project"}], "energy_above_that_mixture_meV_per_atom": -1}, "measured": ["Measured at an unlisted temperature: a = 14.469 Å, b = 5.400 Å and c = 5.228 Å (Kahlenberg et al., American Mineralogist 85, 1061, 2000; COD 9002389). That crystal was made under high pressure. The relaxed volume is 0.6% smaller. In the measured cell, the relaxed fractional coordinates put every atom within 0.05 Å of its measured place.", "Measured: density 3.481 g/cm³ (X-ray density).", "Measured: density 3480 kg/m³, or 3.48 g/cm³ (orthorhombic, prepared at 2500 MPa, X-ray density).", "Measured on Ca2Al2O5 (amorphous): formation enthalpy -695 kcal/mol (298 K, glass).", "Measured on Ca2Al2O5 (phase not stated): formation enthalpy -707 kcal/mol (298 K)."], "notes_on_the_results": {"notes": ["Through its 8 O, Ca shares faces with 3 Ca and 3 Al, edges with 2 Al, and corners with 9 Ca and 3 Al. Through its 6 O, Al1 shares faces with 6 Ca, edges with 2 Ca, and corners with 6 Al (Al–O–Al 145 to 171°). Through its 4 O, Al2 shares edges with 2 Ca, and corners with 6 Ca and 4 Al (Al–O–Al 130 to 145°).", "The relaxed crystal is itself among the listed phases, one from the Materials Project, and the Materials Project or the COD lists a sample in its space group.", "No moments survive from a start with parallel spins.", "The band gap is direct, at Γ."]}, "run_times": {"relaxation_and_ground_state": ["The learned potential PET-MAD, first guess at the structure, which DFT may not use (18 atoms): 13 s on 4 vCPUs (AMD EPYC).", "r²SCAN single point, 2 runs (18 atoms): 16 s (72 k-points, spin-polarised) and 16 s (200 k-points) on 4 vCPUs.", "r²SCAN relaxation (18 atoms, 72 k-points, 4 steps): 11 s on 4 vCPUs (AMD EPYC 9R45).", "r²SCAN single point with band energies (18 atoms, 72 k-points, bands at 78 k-points): 13 s on 16 vCPUs (AMD EPYC).", "r²SCAN single point with band energies (18 atoms, 72 k-points, bands at 15 k-points): 32 s on 4 vCPUs (AMD EPYC 7R13).", "Together these used 9.3 vCPU-minutes."]}}